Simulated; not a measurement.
{"property": "how strain changes a hop's barrier", "host": "fcc Cu", "formula": "Cu", "defect": "Co on a site of Cu paired with a vacancy of Cu", "symbol": "Co_Cu–v_Cu", "method": "Plane-wave PAW DFT, in a supercell of 108 sites with 4×4×4 k-points, Methfessel–Paxton smearing of 0.2 eV and the defect's own symmetry, at 0 K and without vibrations, dispersion or spin–orbit coupling. The starts are the lowest form and the highest saddle of the lowest path for long-range travel that a search with elastic bands had found in r²SCAN, without strain and with an older build. That path keeps the vacancy within 3.6 Å of the guest. PBEsol relaxed the atoms to 0.005 eV/Å without strain, and to 0.01 at each strain of the series. The saddle, to twice those forces, came from a minimum-mode search on 2×2×2 k-points that tested its curvature and order once but not its ends, and was mostly followed by relaxations across that mode and our own Newton steps along it. r²SCAN and RPBE each moved the atoms again, without strain. Each method has its own lattice and elastic constants, and its cutoff's middle is 390 eV in PBEsol, 570 eV in r²SCAN and 390 eV in RPBE. Each relaxed cell was searched for lower electronic states of that symmetry. A strained one starts from the unstrained structure and magnetic order, so another form may come lower under strain. Dipoles come from the stress less the perfect supercell's, averaged over the defect's own symmetry.", "known_error": "This kind missed its check against measurements. The main methods missed five measured migration volumes, all small and four of them in metals, by 93% of their mean size on average, and one in its sign. PBEsol came within 15% on average of ten activation volumes of diffusion in Cu, Ag, Au and Al, but those are mostly the vacancy's formation. Five interstitials' anisotropies at rest in bcc metals came within 4% on average, though four were measured only as one range. No compound or saddle's anisotropy was checked. The k-mesh suits the barrier and the migration volume, in which its error mostly cancels, but is coarse for each state's own relaxation volume and dipole. ", "definitions": "Strain and stress are positive in tension. The conventional cell's a lies along x and its b in the plane of x and y, and tensors are listed as xx, yy, zz, yz, xz and xy. The elastic dipole is minus the formation energy's slope in the strain, with the atoms' chemical potentials fixed. The relaxation volume is that energy's slope in the pressure, where 1 Å³ is 6.24 meV/GPa. It's the crystal's change of volume at a fixed number of sites. An atom's listed neighbours are only its nearest, and may leave out bonds that are over about a tenth longer. So these volumes and the series leave out the new site that a vacancy's atom may take elsewhere, which its formation volume and enthalpy would include. The barrier is the saddle's energy over the lowest form's, which needn't lie beside it, and leaves out the defect's formation. The migration dipole is the saddle's less the mean over the lowest form's orientations, and a positive migration volume means that pressure raises the barrier. Under biaxial strain the crystal is a film on the named plane with a free face, and under uniaxial stress a bar along the named direction with free sides, both by linear elasticity. Slopes are for the printed orientation under each equivalent plane or direction. The series takes at each sign the one that lowers the energy most, as if the defect could turn, and does so for the form and the saddle separately, so it gives the easiest copy of this hop, which needn't be enough for long-range travel. The barrier's slopes hold only while a strain splits the lowest form's orientations by less than kT.", "notes": ["Another saddle on the path lay within 0.15 eV of this one, and could become the highest under strain."], "host_crystal": {"space_group": "Fm-3m", "a_b_c_Å": {"PBEsol": [3.563, 3.563, 3.563], "r²SCAN": [3.576, 3.576, 3.576], "RPBE": [3.673, 3.673, 3.673]}, "volume_per_atom_Å3": {"PBEsol": 11.31, "r²SCAN": 11.43, "RPBE": 12.39}, "bulk_modulus_GPa": {"PBEsol": 168, "r²SCAN": 162, "RPBE": 124}, "elastic_constants_in_PBEsol_GPa": {"C11": 210, "C12": 148, "C44": 93}}, "lowest_form": {"structure_in_PBEsol": {"point_group_within_0.04_Å": "4mm", "in_words": "One Co has 12 Cu at 2.50 to 2.51 Å, and lies on a site of Cu, which in the perfect crystal has 12 neighbours at a mean 2.52 Å. A site of Cu, which in the perfect crystal has 12 neighbours at a mean 2.52 Å, is empty, with 12 Cu at 2.48 to 2.49 Å from its middle. The largest moments, in μB, are 1.00 on Co.", "nearest_atoms_Å": ["Co 1.78 0.00 0.00", "Cu -1.77 1.76 1.76", "Cu -1.77 -1.76 1.76", "Cu -1.77 1.76 -1.76", "Cu -1.77 -1.76 -1.76", "Cu -0.01 1.75 0.00", "Cu -0.01 0.00 1.75", "Cu -3.54 1.76 0.00", "Cu -3.54 0.00 1.76", "Cu -0.01 -1.75 0.00", "Cu -0.01 0.00 -1.75", "Cu -3.54 -1.76 0.00", "Cu -3.54 0.00 -1.76", "Cu 1.78 1.77 1.77", "Cu 1.78 -1.77 1.77", "Cu 1.78 1.77 -1.77", "Cu 1.78 -1.77 -1.77", "Cu 3.56 1.77 0.00", "Cu 3.56 0.00 1.77", "Cu 3.56 -1.77 0.00"]}, "change_in_the_cell's_moment_μB": {"PBEsol": 1.0, "r²SCAN": 1.9, "RPBE": 1.5}, "guest's_moment_μB": {"PBEsol": 1.0, "r²SCAN": 1.8, "RPBE": 1.5}, "Bader_charges_and_volumes_in_PBEsol": "Co +0.02 e and 11.3 Å³", "elastic_dipole_eV": {"PBEsol": [-5.3, -5.5, -5.5, 0.0, 0.0, 0.0], "r²SCAN": [-3.4, -3.4, -3.4, 0.0, 0.0, 0.0], "RPBE": [-3.7, -3.8, -3.8, 0.0, 0.0, 0.0]}, "relaxation_volume_Å3": {"PBEsol": -5.2, "r²SCAN": -3.4, "RPBE": -4.8}}, "saddle": {"structure_in_PBEsol": {"point_group_within_0.04_Å": "mmm", "in_words": "One Co lies between the sites, with 4 Cu at 2.33 Å. A site of Cu, which in the perfect crystal has 12 neighbours at a mean 2.52 Å, is empty, with 7 Cu at 2.40 to 2.48 Å and 4 Cu at 2.65 Å from its middle. A second has the same distances. The largest moments, in μB, are 1.64 on Co.", "nearest_atoms_Å": ["Co 0.00 0.00 0.00", "Cu 0.91 -0.91 1.94", "Cu -0.91 0.91 1.94", "Cu 0.91 -0.91 -1.94", "Cu -0.91 0.91 -1.94", "Cu -2.56 0.83 0.00", "Cu -0.83 2.56 0.00", "Cu 2.56 -0.83 0.00", "Cu 0.83 -2.56 0.00", "Cu 2.63 2.63 0.00", "Cu -2.63 -2.63 0.00", "Cu -2.63 -0.88 1.77", "Cu 0.88 2.63 1.77", "Cu 2.63 0.88 1.77", "Cu -0.88 -2.63 1.77", "Cu -2.63 -0.88 -1.77", "Cu 0.88 2.63 -1.77", "Cu 2.63 0.88 -1.77", "Cu -0.88 -2.63 -1.77"]}, "change_in_the_cell's_moment_μB": {"PBEsol": 1.7, "r²SCAN": 2.0, "RPBE": 1.9}, "guest's_moment_μB": {"PBEsol": 1.6, "r²SCAN": 1.9, "RPBE": 1.9}, "Bader_charges_and_volumes_in_PBEsol": "Co +0.19 e and 13.3 Å³", "elastic_dipole_eV": {"PBEsol": [-5.6, -5.6, 1.4, 0.0, 0.0, -0.3], "r²SCAN": [-3.8, -3.8, 2.5, 0.0, 0.0, -0.5], "RPBE": [-3.8, -3.8, 2.1, 0.0, 0.0, -0.3]}, "relaxation_volume_Å3": {"PBEsol": -3.1, "r²SCAN": -1.7, "RPBE": -2.3}}, "hop": {"largest_moves_between_its_ends": "Co by (1.7, 1.7, 0.0) Å", "barrier_eV": {"PBEsol": 1.11, "r²SCAN": 0.8, "RPBE": 0.84}, "migration_dipole_eV": {"PBEsol": [-0.1, -0.1, 6.9, 0.0, 0.0, -0.3], "r²SCAN": [-0.4, -0.4, 5.9, 0.0, 0.0, -0.5], "RPBE": [0.0, 0.0, 5.9, 0.0, 0.0, -0.3]}, "migration_volume_Å3": {"PBEsol": 2.1, "r²SCAN": 1.7, "RPBE": 2.5}, "slopes_of_the_barrier": {"meV_per_%_of_biaxial_strain": {"(1 1 1), (1 1 -1)": {"PBEsol": -32, "r²SCAN": -27, "RPBE": -29}, "(1 -1 -1), (1 -1 1)": {"PBEsol": -25, "r²SCAN": -17, "RPBE": -21}}, "meV_per_%_of_strain_under_uniaxial_stress": {"[1 0 0], [0 1 0]": {"PBEsol": 29, "r²SCAN": 27, "RPBE": 24}, "[0 0 1]": {"PBEsol": -70, "r²SCAN": -62, "RPBE": -59}}}, "classical_rates_with_an_assumed_prefactor_of_1e13_per_s": {"at_400_°C": {"log10_of_hops_per_s": {"PBEsol": 4.7, "r²SCAN": 7.0, "RPBE": 6.7}, "factor_at_1_GPa_of_pressure": {"PBEsol": 0.8, "r²SCAN": 0.83, "RPBE": 0.77}, "range_of_the_methods_in_decades": 2.3}}}, "agreement_of_the_methods": "Each of the defect's volumes and slopes has 3 methods. Of the 7 that aren't close to zero, they agree on every sign, and their range is a median 32% of the largest size.", "series_in_PBEsol": {"hydrostatic_pressure": {"volume_change_%": [-1.5, 0.0, 1.5], "pressure_GPa": [2.62, 0.0, -2.42], "lowest_form": {"mean_distance_from_Co_to_its_12_nearest_Cu_Å": [2.49, 2.502, 2.514], "mean_distance_from_an_empty_site_of_Cu_to_its_neighbours_Å": [2.472, 2.488, 2.504]}, "saddle": {"mean_distance_from_Co_to_its_4_nearest_Cu_Å": [2.316, 2.327, 2.339], "mean_distance_from_an_empty_site_of_Cu_to_its_neighbours_less_any_that_has_left_its_site_Å": [2.511, 2.525, 2.538]}, "barrier_eV": [1.141, 1.107, 1.075]}, "biaxial_strain_on_(1 1 1)_unless_another_is_named": {"strain_%": [-2.0, -1.0, 0.0, 1.0, 2.0], "stress_GPa": [-7.39, -3.45, 0.0, 3.0, 5.59], "volume_change_per_unit_strain": 1.28, "lowest_form": {"mean_distance_from_Co_to_its_12_nearest_Cu_Å": [2.481, 2.492, 2.502, 2.512, 2.522], "mean_distance_from_an_empty_site_of_Cu_to_its_neighbours_Å": [2.462, 2.475, 2.488, 2.502, 2.515]}, "saddle": {"plane": ["(1 -1 -1)", "(1 -1 -1)", null, "(1 1 1)", "(1 1 1)"], "mean_distance_from_Co_to_its_4_nearest_Cu_Å": [2.313, 2.32, 2.327, 2.34, 2.354], "mean_distance_from_an_empty_site_of_Cu_to_its_neighbours_less_any_that_has_left_its_site_Å": [2.503, 2.514, 2.525, 2.538, 2.552]}, "barrier_eV": [1.163, 1.134, 1.107, 1.073, 1.033]}, "uniaxial_stress_along_[1 0 0]_unless_another_is_named": {"strain_%": [-1.0, 0.0, 1.0], "stress_GPa": [-0.84, 0.0, 0.92], "volume_change_per_unit_strain": 0.17, "lowest_form": {"direction": ["[0 1 0]", null, "[1 0 0]"], "mean_distance_from_Co_to_its_12_nearest_Cu_Å": [2.501, 2.502, 2.503], "mean_distance_from_an_empty_site_of_Cu_to_its_neighbours_Å": [2.486, 2.488, 2.49]}, "saddle": {"direction": ["[1 0 0]", null, "[0 0 1]"], "mean_distance_from_Co_to_its_4_nearest_Cu_Å": [2.329, 2.327, 2.334], "mean_distance_from_an_empty_site_of_Cu_to_its_neighbours_less_any_that_has_left_its_site_Å": [2.523, 2.525, 2.526]}, "barrier_eV": [1.077, 1.107, 1.04]}}, "run_times": ["PBEsol relaxation and search for lower states of the perfect supercell, in the DFT code (108 atoms): 77 s on 16 vCPUs (AMD EPYC).", "PBEsol relaxation and search for lower states, in the DFT code (107 atoms): 222 s on 32 vCPUs (AMD EPYC).", "PBEsol relaxations and searches for lower states under strain of the perfect supercell, in the DFT code, 6 runs (108 atoms): 120 to 403 s each on 16 vCPUs (AMD EPYC).", "PBEsol relaxations and searches for lower states under strain, in the DFT code, 3 runs (107 atoms): 364 to 1,414 s each on 32 vCPUs (AMD EPYC).", "PBEsol saddle search, in the DFT code (107 atoms): 381 s on 32 vCPUs (AMD EPYC).", "PBEsol saddle search and search for lower states, in the DFT code (107 atoms): 219 s on 32 vCPUs (AMD EPYC).", "PBEsol saddle searches and searches for lower states under strain, in the DFT code, 3 runs (107 atoms): 432 to 987 s each on 32 vCPUs (AMD EPYC).", "r²SCAN relaxation and search for lower states of the perfect supercell, in the DFT code (108 atoms): 145 s on 16 vCPUs (AMD EPYC).", "r²SCAN relaxation and search for lower states, in the DFT code (107 atoms): 516 s on 32 vCPUs (AMD EPYC).", "r²SCAN saddle search and search for lower states, in the DFT code (107 atoms): 442 s on 32 vCPUs (AMD EPYC).", "RPBE relaxation and search for lower states of the perfect supercell, in the DFT code (108 atoms): 75 s on 16 vCPUs (AMD EPYC).", "RPBE relaxation and search for lower states, in the DFT code (107 atoms): 254 s on 32 vCPUs (AMD EPYC).", "RPBE saddle search and search for lower states, in the DFT code (107 atoms): 223 s on 32 vCPUs (AMD EPYC)."]}